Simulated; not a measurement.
{"property": "XPS core-level shifts at a defect", "host": "zinc-blende InP", "formula": "InP", "space_group": "F-43m", "defect": "P on a site of In next to Sn on a site of In", "symbol": "P_In–Sn_In(+1)", "charge": 1, "series": ["Core-level shifts of Sn in zinc-blende InP", "Core-level shifts of the host's atoms around a guest on a site of In next to P on a site of In in zinc-blende InP"], "method": "Every value is calculated by DFT, and not measured, in the plane-wave PAW program VASP 6.6.1. The cell has 216 sites, on a lattice from r²SCAN in our DFT code, with one mean-value k-point, a cutoff of 320 eV and the PAW files In, P_GW and Sn_d. The In that gets a hole has In_d instead, whose d shell is in the valence, both with the hole and without, but not in the relaxation or the table of atoms. The start is the lowest state of this charge in an earlier search of many sites, shapes and spins, in r²SCAN and HSE06. Its relaxation is in the meta-GGA r²SCAN, as a closed shell. That state's bonds, charges and core levels are used to choose at most three atoms, within 5.5 Å of the defect. On that structure, r²SCAN, the screened hybrid HSE06 and the GGA PBEsol give each one's binding energy as the difference of two total energies (ΔSCF), without and with a whole core hole. Its electron leaves the cell, the valence electrons relax, and the atoms and the other core electrons are held. The hole has no spin, and there is no spin–orbit coupling. Such an energy holds a constant of the PAW file, so only its shift is given, from a reference in the same supercell. Our own code aligns each cell with the perfect one by its far atoms' core levels, and takes out the potential of a charged defect's images, as Kumagai and Oba's point charges (Phys. Rev. B 89, 195205) in the crystal's calculated static permittivity. Bader charges are from critic2, with the smooth valence density summed in the whole density's basins, so they can differ from all-electron ones. The warm-ups start from neutral atoms' density, which in a charged cell draws a harmless warning from VASP's mixer (BRMIX).", "definitions": "A positive shift is to a higher binding energy. It's that between two peaks of one sample, with one Fermi level, in the limit of few defects. A defect that moves the Fermi level also moves all the peaks together, which isn't counted. A charged defect's own potential is counted, with no screening by free carriers or by a nearby defect of the other sign. The initial-state part is from the Kohn–Sham core level in the ground state, and the screening part is the rest, which is negative where the electrons screen the hole better than at the reference. The final state is the one that an SCF with a closed shell reached, and there are no satellites, widths or intensities. Few atoms lie beside a dilute defect, so a shift doesn't show that its peak could be seen. A small v is a vacancy.", "lab_check": "This method missed its lab check, whose mark was a mean miss of 25%. On 36 shifts of a host's atom with one or two known bonds changed, r²SCAN's mean miss was 0.63 eV, or 56% of the measured shifts' mean size (59% in HSE06 and 52% in PBEsol). Of the 34 that were measured at 0.3 eV or more, it gave 33 the right sign and 1 almost no shift, but it gave the smaller shift of Si–H in silicon the wrong sign. All are lines of O, C, Si, Ge or As, so no metal's line was checked, and none was measured at a lone defect in a bulk crystal. They are of the same bond at a surface, at an interface or in a film, where its strain, screening and charge differ. Our shift was too large in 13 of the 14 where our defect was charged (mostly O–H), and too small in 15 of the 22 where it was neutral. On 6 shifts between two forms of a guest, mostly in heavily doped or implanted samples, r²SCAN's mean miss was 2.55 eV (89%), with every sign right. Most of that miss is from two shifts in SiO₂ between forms of opposite charge, which it made about 2.5 times too large.", "known_error": "In our tests in r²SCAN, a cell about twice as large moved 35 shifts at 16 charged defects by a mean 0.02 eV (1.5% of their mean size) and at most 0.08, and 12 shifts at 6 neutral ones by a mean 0.04 eV (6%) and at most 0.15, at a deep defect in silicon. A cutoff of 600 eV with harder PAW files for the light elements moved 20 shifts by a mean 0.01 eV (0.7%). Like atoms' core levels in the perfect cells differ by up to 0.04 eV, and mostly by under 0.01, so a shift of under 0.1 eV means little. Searching 61 defects again, with three times the random moves, found a lower state at 7 of their 183 stable charges (4%).", "notes": ["With one k-point, atoms that should be alike beside a deep defect in silicon can differ in their places and shifts, and the most shifted of them is the one given. This host's narrow gap probably gives it the same error.", "In our tests on a few gas molecules, the frozen core of this PAW file for P made P 2p shifts about 8% larger than all-electron ΔSCF's in PySCF."], "lines": [{"line": "Sn 3d", "atom": "Sn1", "which": "the defect's own Sn", "neighbours_in_r²SCAN": "4 P at 2.49 to 2.54 Å", "Bader_charge_in_r²SCAN_e": 0.99, "against": "the line of Sn_In(+1) in the same crystal", "shift_eV": {"r²SCAN": -0.27, "HSE06": -0.28, "PBEsol": -0.24}, "agreement_between_methods": "The three methods agree on the sign. They span 0.04 eV, or 15% of their mean size.", "parts_in_r²SCAN_eV": {"initial_state": -0.28, "screening": 0.01}, "alignment_and_images_included_in_r²SCAN_eV": -0.03, "reference_sites_in_r²SCAN": [{"neighbours": "4 P at 2.53 Å", "Bader_charge_e": 1.01}]}, {"line": "P 2p", "atom": "P2", "which": "part of the defect itself, on no site of P's own or sharing one", "neighbours_in_r²SCAN": "3 P at 2.24 Å", "Bader_charge_in_r²SCAN_e": 0.0, "against": "the line of P in the perfect crystal", "shift_eV": {"r²SCAN": 1.89, "HSE06": 1.89, "PBEsol": 1.7}, "agreement_between_methods": "The three methods agree on the sign. They span 0.19 eV, or 10% of their mean size.", "parts_in_r²SCAN_eV": {"initial_state": 1.72, "screening": 0.17}, "alignment_and_images_included_in_r²SCAN_eV": 0.17, "reference_sites_in_r²SCAN": [{"neighbours": "4 In at 2.56 Å", "Bader_charge_e": -0.82}]}, {"line": "In 3d", "atom": "In18", "which": "of the In at and around the defect, the one with the largest initial-state shift, which is on or near a site of its own, 4.1 Å from the nearest part of the defect", "neighbours_in_r²SCAN": "4 P at 2.54 to 2.62 Å", "Bader_charge_in_r²SCAN_e": 0.83, "against": "the line of In in the perfect crystal", "shift_eV": {"r²SCAN": 0.37, "HSE06": 0.4, "PBEsol": 0.34}, "agreement_between_methods": "The three methods agree on the sign. They span 0.06 eV, or 16% of their mean size.", "parts_in_r²SCAN_eV": {"initial_state": 0.41, "screening": -0.04}, "alignment_and_images_included_in_r²SCAN_eV": 0.16, "reference_sites_in_r²SCAN": [{"neighbours": "4 P at 2.56 Å", "Bader_charge_e": 0.82}]}], "structure_in_r²SCAN": {"shape": "One Sn lies on a 4-fold site of In, with 4 P at 2.49 to 2.54 Å. One P lies between the sites, with 3 P at 2.24 Å. A 4-fold site of In is empty, 4.14 Å from the Sn and 1.34 Å from the P. Those two atoms are 5.31 Å apart.", "largest_force_eV_per_Å": 0.02, "nearest_and_most_shifted_atoms": {"columns": "atom, x, y and z (Å from the defect's middle), Bader charge (e), and initial-state shift (eV; In 3d, P 2p and Sn 3d) from its own site in the perfect crystal, or for one of the defect's own atoms from its reference. The initial-state shifts of In are rough here, with the d shell frozen, which has moved them by up to 0.6 eV, or more than their size", "rows": ["Sn1 -2.208 0.333 -2.208 +0.99 -0.28", "P2 1.493 -0.551 1.493 +0.00 +1.72", "P3 2.104 1.515 2.104 -0.58 +0.78", "P4 2.109 -1.161 -0.572 -0.57 +0.82", "P5 -0.572 -1.161 2.109 -0.57 +0.82", "P6 -0.656 1.500 -0.656 -0.73 +0.04", "P7 -3.717 1.694 -3.717 -0.82 +0.48", "P8 -0.814 -1.198 -3.682 -0.82 +0.53", "P9 -3.682 -1.198 -0.814 -0.82 +0.53", "In10 3.699 0.205 3.699 +0.84 +0.16", "In11 3.699 -2.762 0.734 +0.83 +0.16", "In12 0.734 -2.762 3.699 +0.83 +0.16", "P13 2.209 -1.272 5.167 -0.81 +0.12", "P14 5.168 -1.272 2.209 -0.81 +0.12", "P15 2.207 -4.233 2.207 -0.81 +0.12", "In16 -2.206 3.114 0.591 +0.81 +0.08", "In17 0.659 -2.666 -2.158 +0.83 +0.50", "In18 -2.158 -2.666 0.659 +0.83 +0.50"]}, "references": {"Sn_In(+1)": "One Sn lies on a 4-fold site of In, with 4 P at 2.53 Å."}, "primitive_cell_Å": ["2.9534 -2.9534 0.0000", "-2.9534 0.0000 -2.9533", "2.9534 2.9534 0.0000"], "supercell_matrix": [[-3, -6, -3], [-3, 0, 3], [-3, 0, -3]], "nearest_image_Å": 17.7}, "run_times": ["r²SCAN relaxation in VASP, with core levels and a triplet's single point, 2 runs (216 atoms): 741 to 1,619 s each on 16 vCPUs (AMD EPYC).", "r²SCAN relaxation of the perfect cell in VASP, with core levels (216 atoms): 286 s on 16 vCPUs (Intel Xeon).", "r²SCAN single point in VASP, and its Bader charges in critic2, 3 runs (216 atoms): 446 to 530 s each on 16 vCPUs (AMD EPYC, Intel Xeon).", "r²SCAN single points without a core hole and with each, in VASP, from a semilocal warm-up, 5 runs (216 atoms): 740 to 1,074 s each on 16 vCPUs (AMD EPYC, Intel Xeon).", "HSE06 single point without a core hole, in VASP, from a semilocal warm-up, 5 runs (216 atoms): 1,740 to 2,700 s each on 16 vCPUs (AMD EPYC, Intel Xeon).", "HSE06 single point with a core hole, in VASP, from a semilocal warm-up, 6 runs (216 atoms): 1,892 to 2,738 s each on 16 vCPUs (AMD EPYC).", "PBEsol single points without a core hole and with each, in VASP, from a semilocal warm-up, 5 runs (216 atoms): 291 to 674 s each on 16 vCPUs (AMD EPYC).", "PBEsol single point without a core hole, in VASP, from a semilocal warm-up (216 atoms): 126 s on 16 vCPUs (Intel Xeon)."]}